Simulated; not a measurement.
{"formula": "C7H7CuINO", "space_group": "P2_12_12_1", "property": "Bader charges", "method": {"name": "r²SCAN+rVV10, with Bader's analysis of the density", "program": "our DFT code", "known_error": "In our tests on over 100 crystals, our DFT code's and VASP's mean charges of an element differed by 0.01 e in the median, and by about 0.3 e at most, in perchlorates, where our DFT code's match a calculation with all the electrons."}, "notes": ["Sites are numbered by element in the order of the structure's list, and are given only where an element's atoms differ by 0.05 e or more.", "A Bader charge is not an oxidation state: in a salt it's usually smaller, and in an alloy it also counts how the atoms share the space.", "Our own script averages the atoms' charges, and gives any maximum of the density on a bond between two like atoms of a non-metal or metalloid to those atoms.", "The values leave out spin–orbit coupling.", "The remaining notes are on the crystal's structure and ground state.", "r²SCAN binds monovalent Cu in halides too weakly against divalent Cu and the metal, by 0.3 to 0.5 eV for each Cu atom in our tests against measurement. So it makes the real CuCl, CuBr and CuI unstable, and halides with less Cu too stable.", "r²SCAN+rVV10 puts Cu's and Ag's filled d levels too high, so such a compound's gap is typically 0.6 to 1.1 eV too narrow, and can close."], "caution": "The crystal's structure or ground state is in some doubt; see the notes after the results.", "structure": {"cell": {"a": 3.95, "b": 8.152, "c": 25.823}, "sites": [["N", "4a", -0.0277, 0.069, 0.0928], ["H", "4a", 0.1634, 0.1697, 0.3841], ["H", "4a", 0.1704, 0.0173, 0.3017], ["H", "4a", 0.2707, 0.3862, 0.4484], ["H", "4a", 0.1488, -0.032, 0.7088], ["H", "4a", 0.1873, 0.4943, 0.1587], ["H", "4a", 0.2781, 0.7669, 0.6402], ["H", "4a", 0.2826, 0.5493, 0.7264], ["Cu", "4a", -0.0688, 0.2333, 0.0354], ["C", "4a", 0.1356, 0.4138, 0.4129], ["C", "4a", -0.074, 0.7929, 0.1236], ["C", "4a", 0.1049, 0.5312, 0.1975], ["C", "4a", 0.106, 0.832, 0.1684], ["C", "4a", 0.2912, 0.0058, 0.675], ["C", "4a", 0.1373, 0.1073, 0.1368], ["C", "4a", 0.2057, 0.7054, 0.2073], ["O", "4a", 0.1237, 0.2554, 0.7448], ["I", "4a", -0.0608, 0.055, 0.9511]], "relaxed_in": "r²SCAN+rVV10", "starting_structure": "a measured one from the Crystallography Open Database"}, "values": {"mean_charges_e": {"N": -1.31, "H": 0.08, "Cu": 0.46, "C": 0.27, "O": -1.19, "I": -0.45}, "charges_of_unlike_sites_e": {"H1": 0.08, "H2": 0.06, "H3": 0.09, "H4": 0.13, "H5": 0.05, "H6": 0.08, "H7": 0.08, "C1": 0.53, "C2": -0.04, "C3": -0.08, "C4": -0.04, "C5": -0.01, "C6": 0.52, "C7": 1.02}, "mean_basin_volumes_Å3": {"N": 13.7, "H": 6.2, "Cu": 14.4, "C": 10.0, "O": 18.3, "I": 43.6}}, "ground_state": {"method": "r²SCAN+rVV10", "program": "our DFT code", "energy_above_hull_meV_per_atom": 218, "magnetic_order": "none"}, "notes_on_the_results": {"notes": ["The basins leave out 2% of the cell, where the density is under 0.001 electrons per bohr³.", "The remaining notes are on the crystal's structure and ground state.", "The crystal's relaxation moved far from the starting structure.", "Its volume ends 8% smaller than in the measured structure from which it began. The calculation leaves out thermal and zero-point expansion."]}, "run_times": {"this_property": ["Our DFT code, r²SCAN+rVV10 single point with Bader charges (72 atoms, 56 k-points): 89 s on 16 vCPUs (AMD EPYC)."]}}